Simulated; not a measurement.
{"formula": "GeSe", "space_group": "Pnma", "property": "relaxed structure and ground state", "method": {"name": "r²SCAN", "program": "ABINIT 10.8.3", "in_general": "The crystal is relaxed with density functional theory in ABINIT, a plane-wave PAW code, using r²SCAN, a meta-GGA functional, with spin. DFT starts from a learned potential's guess (PET-MAD or PET-OMat) where that lies near the starting structure, and from the starting structure too where the guess goes far. A few collinear magnetic orders are tried wherever a moment survives, and the relaxation keeps the starting symmetry unless such an order lowers it. All this is at 0 K, for perfectly ordered crystals, without zero-point energy, spin–orbit coupling, a Hubbard U or long-range dispersion forces. ABINIT's PAW files are the JTH set, which was made with PBE."}, "structure": {"cell": {"a": 11.187, "b": 3.787, "c": 4.683}, "sites": [["Ge", "4c", 0.1278, 0.25, 0.1221], ["Se", "4c", 0.3496, 0.25, 0.9859]], "relaxed_in": "r²SCAN", "starting_structure": "a measured one from the Crystallography Open Database", "before_relaxation": {"space_group": "Pnma", "cell": {"a": 10.79, "b": 3.82, "c": 4.38}, "sites": [["Ge", "4c", 0.121, 0.25, 0.106], ["Se", "4c", 0.352, 0.25, 0.997]]}}, "values": {"volume_Å3_per_atom": 24.8, "density_g_per_cm3": 5.08, "formation_energy_eV_per_atom": -0.205, "band_gap_eV": 1.12, "least_direct_gap_eV": 1.12, "magnetic_order": "none"}, "measured": ["Measured at an unlisted temperature: a = 10.790 Å, b = 3.820 Å and c = 4.380 Å (Okazaki, Journal of the Physical Society of Japan 13, 1151, 1958; COD 1528768). The relaxed volume is 9.9% larger. In the measured cell, the relaxed fractional coordinates put every atom within 0.11 Å of its measured place."], "notes_on_the_results": {"notes": ["Relaxed GeSe: space group Pnma, 8 atoms in the primitive cell, 24.80 Å³ per atom, 5.08 g/cm³", "Neighbours: Ge has 3 Se at 2.56 Å [GeSe₃ trigonal pyramid]. Se has 3 Ge at 2.56 Å. The shortest Ge–Ge distance is 3.61 Å.", "The strongest bonds, judged by their lengths, form layers, and the shortest contact between those is Ge–Se at 3.61 Å.", "Formation energy: −0.205 eV per atom, from Ge (space group Fd-3m) and trigonal Se (space group P3_121).", "Magnetism: no moments survive from a start with parallel spins.", "Band gap (r²SCAN): 1.12 eV, direct, at Γ."]}, "run_times": {"this_calculation": ["ABINIT, r²SCAN single point (8 atoms, 24 k-points, spin-polarised, light settings): 2.0 min on 16 vCPUs (AMD EPYC).", "The learned potential PET-OMat, finite-difference Hessian to precondition DFT's relaxation, 2 runs (8 atoms): 10 to 16 s each on 4 vCPUs (Intel Xeon).", "ABINIT, r²SCAN relaxation, 2 runs (8 atoms): 7.8 min (24 k-points, 5 steps) and 12 min (100 k-points, 4 steps) on 16 vCPUs (AMD EPYC).", "ABINIT, r²SCAN single point with band energies (8 atoms, 60 k-points, bands at 118 k-points): 4.5 min on 16 vCPUs (AMD EPYC).", "Together these used 7.1 vCPU-hours."]}}